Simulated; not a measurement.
{"formula": "MgCo2B6", "space_group": "Immm", "property": "optical response and colour of a metal", "method": {"name": "r²SCAN", "program": "dft", "known_error": "In our tests on 21 metals, its reflectance near 633 nm missed the measured one by 4 percentage points in the median, but by 19 to 28 in copper, TiN and AuAl₂, and in an earlier test by 38 in VN."}, "notes": ["The spectrum is that of independent particles, without local fields or spin–orbit coupling. The free electrons' damping isn't calculated, but taken as 0.1 eV. The transitions between bands are smeared by 0.1 eV, and their lifetimes, which would smooth peaks and dips, are left out.", "A reflectance is a flat surface's at normal incidence, and the colour is that of its mirror reflection in daylight. They and ε are means over polarisations. The film is free-standing and has that mean ε, and the sunlight is AM1.5G. The sphere is far smaller than the wavelength, and a value for a range is a mean over photon energy. The dip is the lowest clear local minimum from 390 to 750 nm, and its place is only rough.", "The lowest plasmon is taken as the first energy at which ε₁ rises through zero with an ε₂ under 2, or under 5 if that zero is sharp. The strongest peak of energy loss can lie far higher. Over 8 eV ε₁ often grazes zero, so the plasmon can be many eV wide, and another zero could have counted. Its energy hasn't been tested against measurement.", "The remaining notes are on the crystal's structure and ground state.", "r²SCAN puts the magnetic metals Cr, Fe and Co too low in energy beside many of their compounds, so one that has been made can seem unstable, most of all where that element is among its competing phases."], "values": {"unscreened_plasma_energy_of_free_electrons_eV": 1.71, "least_unscreened_plasma_energy_over_polarisations_eV": 1.3, "polarisation_of_plasmon_and_onset": "along b", "lowest_plasmon_eV": 22.64, "interband_onset_eV": null, "reflectance_percent": {"450 nm": 38, "550 nm": 45, "633 nm": 53, "650 nm": 54}, "permittivity_at_633_nm": {"ε1": -1.4, "ε2": 21}, "dip_in_reflectance": {"wavelength_nm": 400, "reflectance_percent": 28}, "interband_ε2": {"0.5 eV": 17, "0.75 eV": 16, "1 eV": 31, "1.25 eV": 31, "1.5 eV": 23, "2 eV": 20, "3 eV": 6.0, "5 eV": 10}, "plasmonic_quality_−ε1/ε2_at_633_nm": 0.07, "colour_CIELAB": {"L*": 75, "a*": 1, "b*": 11, "C*": 11}, "sunlight_absorbed_by_an_opaque_piece_percent": 50, "daylight_through_a_10_nm_film_percent": 31, "width_of_hyperbolic_range_eV": 0.0, "absorption_of_a_small_sphere_in_water_um2_per_um3": {"400 to 700 nm": 17, "700 to 1350 nm": 4.3}, "mean_interband_ε2_from_800_to_2500_nm": 24}, "structure": {"cell": {"a": 3.02, "b": 5.914, "c": 8.396}, "sites": [["Mg", "2a", 0, 0, 0], ["Co", "4j", 0.5, 0, 0.347], ["B", "4h", 0, 0.1538, 0.5], ["B", "8l", 0, 0.2427, 0.3074]], "relaxed_in": "r²SCAN", "starting_structure": "a calculated one from the Alexandria database"}, "ground_state": {"method": "r²SCAN", "program": "dft", "energy_above_hull_meV_per_atom": 71, "magnetic_order": "none"}, "notes_on_the_results": {"notes": ["The free electrons' plasma energy is 1.71 eV (1.7 along a, 2.0 along b and 1.3 along c). The plasmon is given for light polarised along b, where the crystal conducts best. That polarisation's ε₁ first rises through zero at 0.32 eV, but with an ε₂ of 47 that is too damped to count as a plasmon. The lowest zero that is sharp, or has little loss, is the plasmon at 22.64 eV.", "Up to 8 eV, the mean ε₂ of the transitions between bands has local peaks of 30 at 1.1 eV and 16 at 4.4 eV. For light polarised along b, the ε₂ of the transitions between bands is already over 1 at 0.3 eV, the lowest energy that is looked at, so no onset is given. A clear window, in which it stays under 1 just above the plasmon, is looked for only where the plasmon lies under 5 eV.", "At 633 nm, by axis, ε is 5.2 + 15i along a, 1.5 + 15i along b and −11 + 32i along c. Depending on the polarisation, it reflects 45% along a, 48% along b and 67% along c, a contrast of 23 points by the unrounded values.", "Between 0.5 and 5 eV, a small sphere of it in water absorbs with its most prominent peak at 2.80 eV, where its cross-section for each volume is 27 μm² per μm³ and ε is −1.9 + 7.2i for the polarisation that absorbs most. By 5 eV that cross-section has risen further, to 46. The sphere's plasmon needs ε₁ near −3.5 and a small ε₂.", "From 4.86 eV to 8 eV, the highest that is looked at, ε₁ is negative for one polarisation and positive for another, and that is the widest of several such stretches. But to count as hyperbolic it has to be larger in size than ε₂ in both, and no such range is 0.05 eV wide. Within that stretch it comes nearest at 6.08 eV, where ε is −1.6 + 7.6i along a, −0.68 + 8.6i along b and 1.4 + 5.8i along c."]}, "run_times": {"this_property": ["r²SCAN single point with independent-particle optics (9 atoms, 864 k-points, 432-point k-mesh for the optics, 70 bands, k·p interpolation between the k-points): 40 s on 4 vCPUs (AMD EPYC)."]}}